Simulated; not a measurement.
{"formula": "In2Te2S", "space_group": "C2/m", "property": "Seebeck coefficient against doping and temperature", "of": {"carriers": "electrons"}, "method": {"name": "Boltzmann equation at a constant relaxation time, on r²SCAN's bands with spin–orbit coupling and without rVV10", "program": "The DFT code and BoltzTraP2 26.3.1", "known_error": "In our only tests with gaps over 1 eV in r²SCAN, on three oxides and TiCoSb, whose gaps reach 2.2 eV, it fell short of all 14 measured coefficients, typically by a third. Our checks add no k-points between the lines that a note describes, so a value can occasionally be off by several times what they show, above all where many bands cross near an edge, as in a supercell."}, "notes": ["Each mass is that of one parabolic band with as many electrons and the same conductivity or Seebeck coefficient.", "While one sign of carrier conducts, the coefficient depends on how the relaxation time changes with energy, and not on its length. The second set of values has scattering in proportion to the density of states, which in doped crystals missed measurements by more, nearly always falling short, and sometimes had the wrong sign.", "Doping only moves the Fermi level in the static crystal's bands, which is crude at 10²¹ per cm³. Phonon drag and polarons are left out, and whether the crystal can be so doped or so heated isn't calculated.", "The remaining notes are on the crystal's structure and ground state.", "The gap in r²SCAN+rVV10 is typically 20 to 30% too narrow, by our tests.", "With spin–orbit coupling a gap in r²SCAN+rVV10 is usually too narrow, so it needn't be nearer the real one than the gap without."], "caution": "Some of these results are doubtful; see the notes after them.", "values": {"net_doping_per_cm3": [1e+18, 1e+19, 1e+20, 1e+21], "seebeck_coefficient_microvolt_per_K": {"300 K": [-446, -254, -108, -42], "600 K": [-561, -366, -189, -76], "900 K": [-633, -436, -248, -102]}, "seebeck_coefficient_with_scattering_by_density_of_states_microvolt_per_K": {"300 K": [-387, -194, -47, -17], "600 K": [-480, -285, -111, -29], "900 K": [-544, -347, -163, -46]}, "seebeck_coefficient_by_axis_microvolt_per_K": {"best conducting": {"300 K": [-452, -261, -115, -38], "600 K": [-569, -373, -194, -71], "900 K": [-635, -438, -249, -97]}, "second": {"300 K": [-432, -240, -90, -52], "600 K": [-541, -345, -172, -86], "900 K": [-620, -424, -241, -110]}, "third": {"300 K": [-442, -247, -79, -63], "600 K": [-552, -357, -192, null], "900 K": [null, null, null, null]}}, "conductivity_over_relaxation_time_1e18_per_ohm_m_s": {"300 K": [0.067, 0.66, 6.0, 43], "600 K": [0.059, 0.58, 5.5, 42], "900 K": [0.052, 0.52, 5.0, 40]}, "conductivity_over_relaxation_time_by_axis_1e18_per_ohm_m_s": {"best conducting": {"300 K": [0.14, 1.4, 13, 96], "600 K": [0.13, 1.3, 12, 94], "900 K": [0.12, 1.2, 11, 89]}, "second": {"300 K": [0.055, 0.54, 4.2, 27], "600 K": [0.042, 0.41, 3.5, 26], "900 K": [0.034, 0.34, 3.1, 25]}, "third": {"300 K": [0.0085, 0.085, 0.65, 5.6], "600 K": [0.0067, 0.066, 0.58, null], "900 K": [null, null, null, null]}}, "undoped_seebeck_coefficient_microvolt_per_K": {"600 K": -549, "900 K": -456}, "undoped_seebeck_coefficient_with_scattering_by_density_of_states_microvolt_per_K": {"600 K": -795, "900 K": -566}, "undoped_seebeck_coefficient_by_axis_microvolt_per_K": {"best conducting": {"600 K": -522, "900 K": -453}, "second": {"600 K": null, "900 K": -783}, "third": {"600 K": null, "900 K": null}}, "undoped_conductivity_over_relaxation_time_1e18_per_ohm_m_s": {"600 K": 6.8e-06, "900 K": 0.0012}, "undoped_conductivity_over_relaxation_time_by_axis_1e18_per_ohm_m_s": {"best conducting": {"600 K": 1.5e-05, "900 K": 0.0027}, "second": {"600 K": 3.8e-06, "900 K": 0.00062}, "third": {"600 K": null, "900 K": null}}, "undoped_carriers_of_each_sign_per_cm3": {"600 K": 81000000000000.0, "900 K": 1.7e+16}, "fermi_level_above_the_conduction_band_bottom_eV": {"300 K": [-0.07, 0.0, 0.1, 0.33], "600 K": [-0.2, -0.08, 0.06, 0.32], "900 K": [-0.36, -0.18, 0.01, 0.3]}, "conductivity_mass_in_electron_masses": {"300 K": [0.42, 0.42, 0.47, 0.66], "600 K": [0.48, 0.48, 0.52, 0.67], "900 K": [0.54, 0.55, 0.57, 0.7]}, "seebeck_mass_in_electron_masses": {"300 K": [0.69, 0.7, 0.85, 1.4], "600 K": [0.85, 0.86, 0.94, 1.3], "900 K": [0.98, 0.99, 1.0, 1.2]}, "highest_power_factor_over_relaxation_time_1e10_W_per_m_K2_s": {"300 K": 7.7, "600 K": 25, "900 K": 44}, "doping_at_that_power_factor_per_cm3": {"300 K": 9e+20, "600 K": 8e+20, "900 K": 6e+20}, "seebeck_coefficient_at_that_power_factor_microvolt_per_K": {"300 K": -44, "600 K": -86, "900 K": -128}, "with_a_coefficient_of_at_least_100_microvolt_per_K": {"highest_power_factor_over_relaxation_time_1e10_W_per_m_K2_s": {"300 K": 7.0, "600 K": 24}, "doping_at_that_power_factor_per_cm3": {"300 K": 1e+20, "600 K": 5e+20}, "seebeck_coefficient_at_that_power_factor_microvolt_per_K": {"300 K": -101, "600 K": -101}}, "gap_of_these_bands_eV": 1.41}, "structure": {"cell": {"a": 15.414, "b": 4.317, "c": 11.884, "beta": 118.47}, "sites": [["In", "4i", 0.1514, 0, 0.0056], ["In", "4i", 0.2192, 0, 0.3619], ["Te", "4i", 0.1454, 0, 0.5438], ["Te", "4i", 0.3676, 0, 0.1578], ["S", "4i", 0.0816, 0, 0.1502]], "relaxed_in": "r²SCAN+rVV10", "starting_structure": "a calculated one from the Alexandria database"}, "ground_state": {"method": "r²SCAN+rVV10", "program": "dft", "energy_above_hull_meV_per_atom": 65, "magnetic_order": "none"}, "notes_on_the_results": {"notes": ["The bands have a gap of 1.41 eV, against a gap of 1.52 eV without spin–orbit coupling.", "Within 0.3 eV of their bottom, the conduction bands have minima at the zone-boundary point k = (1, 0, 0) (one valley), at Γ (one valley, 0.23 eV higher), at the zone-boundary point k = (0.5, 0.5, −0.5) (2 valleys, 0.25 eV higher) and at a point near k = (0.17, 0, 0.14) (2 valleys, 0.29 eV higher). Here k is in the reciprocal axes of the conventional cell. Valleys with a barrier of under 15 meV between them count as one. Where two bands cross, the interpolation can make the crossing look like a valley.", "The sums count the calculated bands' states within 1.2 eV of the band edges, with BoltzTraP2's limit on the Fermi function's argument (fd._FD_XMAX) set to 60. For the second set, our script finds the mean squared velocity at each energy in bins of 0.005 meV, on up to eight randomly shifted k-meshes.", "BoltzTraP2 interpolated the bands from 1,815 k-points that symmetry leaves distinct, and misses further points near the edges by about 1 meV. The crystal's lattice planes lie up to 10.4 Å apart, so each k-point near a band edge was put on a line of 16 across the zone, at right angles to those planes. As a check, the sums were repeated with lines of half as many, and with a Fourier series that is smoother from one line to the next, each time with other random shifts. That changes the given tables of Seebeck coefficients and conductivities by 5% or less, with a coefficient's size taken as at least 86 μV/K and at most 500. Any that it changes by over 5%, or doesn't give, is null, as is an axis's coefficient wherever its conductivity is. So is any mass or power factor that rests on one, or itself changes by over 10%, or whose best doping isn't settled.", "The undoped values hang on the gap, and the coefficient above all on the assumption that electrons and holes have the same relaxation time. At 600 and 900 K they hold only for a perfect crystal, since a real one's defects can outnumber so few carriers. At 300 K so few carriers cross the gap that they aren't given.", "The values without an axis are for grains of all orientations side by side. In so low a symmetry the axes are the conductivity's principal ones, which are found anew at each doping and temperature. It can conduct under 5% as well along the third as it does at best, so the coefficient there is of little use, and a few carriers of the other sign can set it.", "The highest power factor is sought among the dopings of 10¹⁷ to 10²¹ per cm³ that give the coefficient the carriers' own sign, and leave the Fermi level within 0.5 eV of the gap. At 300 and 600 K its coefficient is under 100 μV/K in size, so the carriers' own conduction of heat would leave a poor thermoelectric."]}, "run_times": {"this_property": ["r²SCAN single point, 2 runs (10 atoms): 9 s (36 k-points) and 18 s (108 k-points) on 4 vCPUs (AMD EPYC).", "r²SCAN single point with band energies (10 atoms, 36 k-points, bands at 64 k-points): 5 s on 16 vCPUs (AMD EPYC).", "r²SCAN single point with band energies, 2 runs (10 atoms, 36 k-points): 13 s (bands at 10 k-points) and 15 s (bands at 26 k-points) on 4 vCPUs (AMD EPYC).", "r²SCAN+SOC single point with band energies, 3 runs (10 atoms, 36 k-points): from 18 s (bands at 35 k-points) to 48 s (bands at 140 k-points) on 16 vCPUs (AMD EPYC), summing to 95 s.", "r²SCAN+SOC single point with band energies, 7 runs (10 atoms, 36 k-points): from 62 s to 3.4 min (both of those: bands at 225 k-points) on 16 vCPUs (Intel Xeon), summing to 15 min.", "BoltzTraP2, band interpolation and Boltzmann transport, 3 runs (10 atoms, 10 bands): from 12 s (915 irreducible k-points) to 24 s (1,815 irreducible k-points) on 4 vCPUs (AMD EPYC), summing to 57 s.", "BoltzTraP2, band interpolation and search for valleys (10 atoms, 10 bands, 243 irreducible k-points): 3 s on 4 vCPUs (AMD EPYC).", "Together these used 4.5 vCPU-hours."]}}